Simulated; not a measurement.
{"formula": "EuHg5", "space_group": "Cmmm", "property": "electric field gradients and quadrupole couplings", "method": {"name": "r²SCAN", "program": "dft", "known_error": "These runs use the DFT code's usual PAW data, as the ground state did."}, "notes": ["The gradients are for atoms at rest. Vzz is the tensor's principal value of largest size. A coupling is the size of eQVzz/h, for the isotope's tabulated quadrupole moment Q (Stone, IAEA, INDC(NDS)-0833, 2021). A site's number counts its element's sites in the structure's order.", "Spin–orbit coupling is left out, which can move the gradients at and beside Eu and Hg. In our tests it moved some heavy elements' by next to nothing, and Bi's in Bi₂Se₃ by over half.", "We haven't compared a gradient at Eu with measurement, so the known error doesn't cover it.", "The gradients are those of the magnetic state, whose order, uneven filling of the orbitals or slight distortion can give a site a gradient or an asymmetry that the structure's symmetry forbids. Where it makes a site's atoms differ, the largest is given. An NQR line leaves out the hyperfine field of that order, which would split it.", "The remaining notes are on the crystal's structure and ground state.", "r²SCAN puts Eu's filled 4f levels too high, which narrows the gap of a compound of divalent Eu or closes it, and its volume can be 5% too small.", "r²SCAN can choose the wrong magnetic order in a metal."], "caution": "Some of these results are doubtful; see the notes after them.", "structure": {"cell": {"a": 4.643, "b": 13.804, "c": 4.846}, "sites": [["Eu", "2a", 0, 0, 0], ["Hg", "2c", 0.5, 0, 0.5], ["Hg", "4i", 0, 0.3292, 0], ["Hg", "4j", 0, 0.1674, 0.5]], "relaxed_in": "r²SCAN", "starting_structure": "a calculated one from the Open Quantum Materials Database"}, "values": {"sites": {"Eu": {"Vzz_1e21_V_per_m2": -2.71, "asymmetry": 0.55, "isotope": "151Eu", "quadrupole_coupling_size_MHz": 59.3, "highest_NQR_line_MHz": 16.9}, "Hg1": {"Vzz_1e21_V_per_m2": 4.56, "asymmetry": 0.3, "Vzz_axis": "along b", "isotope": "201Hg", "quadrupole_coupling_size_MHz": 42.6, "highest_NQR_line_MHz": 21.6}, "Hg2": {"Vzz_1e21_V_per_m2": -7.24, "asymmetry": 0.46, "Vzz_axis": "along b", "isotope": "201Hg", "quadrupole_coupling_size_MHz": 67.7, "highest_NQR_line_MHz": 35.0}, "Hg3": {"Vzz_1e21_V_per_m2": 2.01, "asymmetry": 0.67, "Vzz_axis": "along a", "isotope": "201Hg", "quadrupole_coupling_size_MHz": 18.8, "highest_NQR_line_MHz": 10.1}}}, "ground_state": {"method": "r²SCAN", "program": "dft", "energy_above_hull_meV_per_atom": 7, "magnetic_order": "antiferromagnetic"}, "notes_on_the_results": {"notes": ["At Hg1, a coarser mesh of k-points changes the gradient by 5%.", "At Hg3, a coarser mesh of k-points changes the gradient by 14%.", "At Eu, a coarser mesh of k-points may change the gradient by up to a quarter, or by 0.04 × 10²¹ V/m² where it is small.", "We haven't compared a gradient at Hg1, Hg2 and Hg3 with measurement, so the known error doesn't cover it.", "The remaining notes are on the crystal's structure and ground state.", "The crystal lies 7 meV per atom above another structure of this formula, one built by analogy with a form of SrHg₅, in space group C2/m.", "A non-collinear magnetic order, of which none was calculated, is likely to be lower."]}, "run_times": {"this_property": ["r²SCAN single point with electric field gradients (12 atoms, 640 k-points, spin-polarised): 2.2 min on 16 vCPUs (Intel Xeon).", "r²SCAN single point with electric field gradients on a coarser k-mesh as a check (12 atoms, 288 k-points, spin-polarised): 3.7 min on 16 vCPUs (Intel Xeon).", "Together these used 94 vCPU-minutes."]}}